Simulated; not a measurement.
{"formula": "Na3MnCr3Se8", "space_group": "R-3m", "property": "refractive index and optical absorption", "method": {"name": "r²SCAN by independent particles, moved to HSE06's gap, without excitons, local fields, phonons or spin–orbit coupling", "program": "dft", "known_error": "We have no test on magnets, and in our tests on 54 other crystals with direct gaps over 1.2 eV, it missed the refractive index measured below the gap by 3% on average."}, "notes": ["In a magnet one shift for all transitions is crude, and those within an ion's own shell, which colour many such crystals, are missing.", "HSE06 can open a false gap in a magnetic chalcogenide, pnictide or intermetallic compound of V, Cr, Fe, Co or Ni that is really a metal, or make a real gap far too wide: in one of our tests three times the measured one.", "The onsets share the error of HSE06's gap. In our tests on 44 magnetic insulators of 3d metals, HSE06 missed the measured gap, mostly an edge of absorption, by 0.7 eV on average, and was usually too wide.", "Coordinates of k are in the reciprocal axes of the conventional cell.", "The remaining notes are on the crystal's structure and ground state.", "r²SCAN can choose the wrong magnetic order, or give one to a crystal that really has none."], "caution": "Some of these results are doubtful; see the notes after them.", "values": {"refractive_index_at_long_wavelengths": 3.17, "electronic_permittivity": 10.0, "refractive_index_at_589_nm": 3.41, "refractive_index_at_589_nm_by_polarisation": {"across c": 3.6, "along c": 3.02}, "birefringence_at_long_wavelengths": 0.579, "birefringence_at_589_nm": 0.579, "abbe_number": null, "onset_of_direct_absorption_at_1_per_μm_eV": 0.79, "onset_above_band_gap_eV": 0.73, "onset_of_direct_absorption_at_10_per_μm_eV": 1.42, "direct_absorption_at_589_nm_per_μm": 19, "efficiency_of_an_ideal_solar_cell_0.5_μm_thick_by_direct_absorption_percent": 0.1}, "structure": {"cell": {"a": 7.417, "c": 20.598}, "sites": [["Na", "9d", 0.5, 0, 0.5], ["Mn", "3a", 0, 0, 0], ["Cr", "9e", 0.5, 0, 0], ["Se", "6c", 0, 0, 0.2657], ["Se", "18h", 0.1656, 0.8344, 0.0663]], "relaxed_in": "r²SCAN", "starting_structure": "a calculated one from the Alexandria database"}, "ground_state": {"method": "r²SCAN", "program": "dft", "energy_above_hull_meV_per_atom": 0, "magnetic_order": "ferromagnetic", "kind_of_order_is_decided_in_this_method": false}, "notes_on_the_results": {"notes": ["Every transition is moved up by 0.24 eV, which makes the least direct gap 0.76 eV, as in HSE06. The band gap in HSE06 is 0.06 eV, and without phonons nothing is absorbed between the two.", "The transition across r²SCAN's least direct gap, at a point near k = (0, 0.44, 0.92), is weak: its Kane energy 2|p|²/m is 0.19 eV, as a mean over polarisations (0.29 across c and 0.00 along c). The first transition at that point whose mean Kane energy is 1 eV or more lies 1.67 eV higher.", "The polarisations' onsets lie close together: their spread, from where one reaches 1 per μm to where all do, is 0.08 eV.", "Up to 8 eV, the mean ε₂, smoothed by 0.1 eV, has peaks of 4.5 at 1.2 eV, 9.6 at 2.7 eV and 8.5 at 4.2 eV.", "Light of 589 nm lies above the direct gap, so the index there is the real part of a complex one, which we haven't tested and which can change fast with the wavelength. The mean index rises by 0.1956 from 656 to 486 nm, for an Abbe number of 12.3, which doesn't count, since the crystal absorbs at or near those wavelengths.", "Sunlight (AM1.5G) offers 69.0 mA/cm² above the band gap of 0.06 eV, of which a film 500 nm thick on a mirror, with no reflection at its front, absorbs 55.1 by direct transitions. With only the radiative loss of a perfect absorber with that gap, a film's efficiency would be 0.1%.", "The remaining notes are on the crystal's structure and ground state.", "The magnetic order is undecided, since the lowest states are too close to rank with confidence.", "The gap depends on the order: in r²SCAN and on the same k-points, another state, with opposed spins and no net moment, has a gap of 0.35 eV.", "Calculated moments can open a gap as narrow as this crystal's in one that is really a metal, as r²SCAN's do in TaSe₂, though a real gap may also be wider."]}, "run_times": {"this_property": ["HSE06 single point with band energies, 6 runs (15 atoms, 25 k-points, spin-polarised): from 66 s (bands at 4 k-points) to 3.3 min (bands at 12 k-points) on 16 vCPUs (Intel Xeon), summing to 13 min.", "PBEsol+U single point, 6 runs (15 atoms, 2×2×2 k-mesh, spin-polarised): 14 to 23 s each on 4 vCPUs (Intel Xeon), summing to 1.7 min.", "PBEsol+U search for the lowest filling of the orbitals (15 atoms, 2×2×2 k-mesh, spin-polarised, light settings): 20 s on 4 vCPUs (Intel Xeon).", "r²SCAN single point with independent-particle optics (15 atoms, 400 k-points, 194 bands, k·p interpolation between the k-points, spin-polarised): 2.6 min on 16 vCPUs (Intel Xeon).", "r²SCAN single point with independent-particle optics (15 atoms, 400 k-points, 1 k-point for the optics, 42 empty bands, spin-polarised): 3.2 min on 16 vCPUs (Intel Xeon).", "Together these used 5.2 vCPU-hours."]}}